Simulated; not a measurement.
{"series": "Si on In in In₂O₃", "what_changes": "the dopant's concentration, and with it the shape of its ordered array", "about": "These values are gathered from the members' own records, and the series may have further members that aren't given here. A pair of members is compared in the methods that have both. The methods disagree on it if two put it in opposite orders, each by more than any stated margin, and it's otherwise too close to tell if one is within that margin. Signs are counted likewise. A percentage is null where the mean size is within the margin. Agreement between methods doesn't show that they're right.", "quantities": [{"quantity": "free electrons for each dopant, with holes negative", "methods_and_checks": ["Plane-wave PAW calculations in VASP 6.6.1 (our patched build) of ordered supercells with the undoped lattice, on r²SCAN's structures (with rVV10 in a layered host), with no spin–orbit coupling. Our own script unfolds their bands onto the host's."], "members": [{"member": "1.56% of the In sites (4.8×10²⁰ cm⁻³)", "note": "It takes the site In 8b, beside 6 O. Another site or form lies close, and the other methods might prefer it.", "r²SCAN": 1.0, "TASK": 1.0, "LAK": 1.0}, {"member": "3.12% of the In sites (9.5×10²⁰ cm⁻³)", "note": "It takes the site In 8b, beside 6 O. Another site or form lies close, and the other methods might prefer it.", "HSE06": 1.0, "r²SCAN": 1.0, "TASK": 1.0, "LAK": 1.0}, {"member": "6.25% of the In sites (1.9×10²¹ cm⁻³)", "note": "It takes the site In 8b, beside 6 O. Another site or form lies close, and the other methods might prefer it.", "HSE06": 1.0, "r²SCAN": 1.0, "TASK": 1.0, "LAK": 1.0}], "agreement": {"margin": 0.15, "all methods": {"on_each_member's_sign": {"agree": 3, "disagree": 0}, "on_each_pair's_order": {"agree": 0, "disagree": 0, "too_close_to_tell": 3}}, "TASK against r²SCAN": {"on_each_member's_sign": {"agree": 3, "disagree": 0}, "on_each_pair's_order": {"agree": 0, "disagree": 0, "too_close_to_tell": 3}, "mean_difference": 0.0, "mean_absolute_difference_as_percent_of_the_mean_size": 0.0, "mean_absolute_difference_in_changes_between_members_as_percent_of_their_mean_size": null}, "LAK against r²SCAN": {"on_each_member's_sign": {"agree": 3, "disagree": 0}, "on_each_pair's_order": {"agree": 0, "disagree": 0, "too_close_to_tell": 3}, "mean_difference": 0.0, "mean_absolute_difference_as_percent_of_the_mean_size": 0.0, "mean_absolute_difference_in_changes_between_members_as_percent_of_their_mean_size": null}, "HSE06 against r²SCAN": {"on_each_member's_sign": {"agree": 2, "disagree": 0}, "on_each_pair's_order": {"agree": 0, "disagree": 0, "too_close_to_tell": 1}, "mean_difference": 0.0, "mean_absolute_difference_as_percent_of_the_mean_size": 0.0, "mean_absolute_difference_in_changes_between_members_as_percent_of_their_mean_size": null}}}, {"quantity": "the change in the gap between the host's band edges, at the undoped lattice, in eV", "methods_and_checks": ["Plane-wave PAW calculations in VASP 6.6.1 (our patched build) of ordered supercells with the undoped lattice, on r²SCAN's structures (with rVV10 in a layered host), with no spin–orbit coupling. Our own script unfolds their bands onto the host's. None of these functionals has the carriers' dynamical screening, which narrows a real doped crystal's gap, and only the hybrid has part of their exchange. The gap's narrowing by carriers missed our check: for Si in β-Ga₂O₃ and Zn in GaAs, HSE06 gave only about 12% of that inferred from measurements, and the meta-GGAs about 5%. For 11 isovalent dopants in tetrahedral hosts and In₂O₃, HSE06's change of gap, with the lattice free, always had the measured sign, and a median error of 0.02 eV, or 18% (15 to 34% in the meta-GGAs). It missed our check on the differences between one host's dopants. The array's shape matters. For 147 dopants in two shapes of cell, scaled to one concentration, r²SCAN's change of gap differed by a median of 0.012 eV (28% of it), and for one in ten by over 0.04 eV, or more than its own size. The edges are the host's own, at 0.19 of the way from Γ to H and at Γ, and each is the mean of any states that the dopant splits, at one k-point of the cell. Its own states, a split-off one or another valley may lie further into the gap."], "members": [{"member": "1.56% of the In sites (4.8×10²⁰ cm⁻³)", "note": "It takes the site In 8b, beside 6 O. Another site or form lies close, and the other methods might prefer it.", "r²SCAN": -0.046, "TASK": -0.064, "LAK": -0.048}, {"member": "3.12% of the In sites (9.5×10²⁰ cm⁻³)", "note": "It takes the site In 8b, beside 6 O. Another site or form lies close, and the other methods might prefer it.", "HSE06": -0.184, "r²SCAN": -0.094, "TASK": -0.127, "LAK": -0.086}, {"member": "6.25% of the In sites (1.9×10²¹ cm⁻³)", "note": "It takes the site In 8b, beside 6 O. Another site or form lies close, and the other methods might prefer it.", "HSE06": -0.294, "r²SCAN": -0.126, "TASK": -0.183, "LAK": -0.131}], "agreement": {"margin": 0.01, "all methods": {"on_each_member's_sign": {"agree": 3, "disagree": 0}, "on_each_pair's_order": {"agree": 3, "disagree": 0}}, "TASK against r²SCAN": {"on_each_member's_sign": {"agree": 3, "disagree": 0}, "on_each_pair's_order": {"agree": 3, "disagree": 0}, "mean_difference": -0.036, "mean_absolute_difference_as_percent_of_the_mean_size": 40.6, "mean_absolute_difference_in_changes_between_members_as_percent_of_their_mean_size": 48.7}, "LAK against r²SCAN": {"on_each_member's_sign": {"agree": 3, "disagree": 0}, "on_each_pair's_order": {"agree": 3, "disagree": 0}, "mean_difference": 0.000333, "mean_absolute_difference_as_percent_of_the_mean_size": 5.6, "mean_absolute_difference_in_changes_between_members_as_percent_of_their_mean_size": 16.3}, "HSE06 against r²SCAN": {"on_each_member's_sign": {"agree": 2, "disagree": 0}, "on_each_pair's_order": {"agree": 1, "disagree": 0}, "mean_difference": -0.129, "mean_absolute_difference_as_percent_of_the_mean_size": 117.3, "mean_absolute_difference_in_changes_between_members_as_percent_of_their_mean_size": 243.7}}}, {"quantity": "the change in the gap once the lattice is free, in eV", "methods_and_checks": ["Plane-wave PAW calculations in VASP 6.6.1 (our patched build) of ordered supercells with the undoped lattice, on r²SCAN's structures (with rVV10 in a layered host), with no spin–orbit coupling. Our own script unfolds their bands onto the host's. None of these functionals has the carriers' dynamical screening, which narrows a real doped crystal's gap, and only the hybrid has part of their exchange. The gap's narrowing by carriers missed our check: for Si in β-Ga₂O₃ and Zn in GaAs, HSE06 gave only about 12% of that inferred from measurements, and the meta-GGAs about 5%. For 11 isovalent dopants in tetrahedral hosts and In₂O₃, HSE06's change of gap, with the lattice free, always had the measured sign, and a median error of 0.02 eV, or 18% (15 to 34% in the meta-GGAs). It missed our check on the differences between one host's dopants. The array's shape matters. For 147 dopants in two shapes of cell, scaled to one concentration, r²SCAN's change of gap differed by a median of 0.012 eV (28% of it), and for one in ten by over 0.04 eV, or more than its own size. The edges are the host's own, at 0.19 of the way from Γ to H and at Γ, and each is the mean of any states that the dopant splits, at one k-point of the cell. Its own states, a split-off one or another valley may lie further into the gap. To that is added the undoped host's change of gap, in r²SCAN, under the strain that would free the doped cell."], "members": [{"member": "1.56% of the In sites (4.8×10²⁰ cm⁻³)", "note": "It takes the site In 8b, beside 6 O. Another site or form lies close, and the other methods might prefer it.", "r²SCAN": -0.016, "TASK": -0.035, "LAK": -0.018}, {"member": "3.12% of the In sites (9.5×10²⁰ cm⁻³)", "note": "It takes the site In 8b, beside 6 O. Another site or form lies close, and the other methods might prefer it.", "HSE06": -0.124, "r²SCAN": -0.033, "TASK": -0.067, "LAK": -0.026}, {"member": "6.25% of the In sites (1.9×10²¹ cm⁻³)", "note": "It takes the site In 8b, beside 6 O. Another site or form lies close, and the other methods might prefer it.", "HSE06": -0.174, "r²SCAN": -0.006, "TASK": -0.064, "LAK": -0.011}], "agreement": {"margin": 0.01, "all methods": {"on_each_member's_sign": {"agree": 2, "disagree": 0, "too_close_to_tell": 1}, "on_each_pair's_order": {"agree": 0, "disagree": 1, "too_close_to_tell": 2}}, "TASK against r²SCAN": {"on_each_member's_sign": {"agree": 2, "disagree": 0, "too_close_to_tell": 1}, "on_each_pair's_order": {"agree": 1, "disagree": 0, "too_close_to_tell": 2}, "mean_difference": -0.037, "mean_absolute_difference_as_percent_of_the_mean_size": 201.8, "mean_absolute_difference_in_changes_between_members_as_percent_of_their_mean_size": 144.4}, "LAK against r²SCAN": {"on_each_member's_sign": {"agree": 2, "disagree": 0, "too_close_to_tell": 1}, "on_each_pair's_order": {"agree": 1, "disagree": 0, "too_close_to_tell": 2}, "mean_difference": 0.0, "mean_absolute_difference_as_percent_of_the_mean_size": 25.5, "mean_absolute_difference_in_changes_between_members_as_percent_of_their_mean_size": 44.4}, "HSE06 against r²SCAN": {"on_each_member's_sign": {"agree": 1, "disagree": 0, "too_close_to_tell": 1}, "on_each_pair's_order": {"agree": 0, "disagree": 1}, "mean_difference": -0.13, "mean_absolute_difference_as_percent_of_the_mean_size": 664.1, "mean_absolute_difference_in_changes_between_members_as_percent_of_their_mean_size": 285.2}}}, {"quantity": "the Fermi level's depth into the conduction band, in eV", "methods_and_checks": ["Plane-wave PAW calculations in VASP 6.6.1 (our patched build) of ordered supercells with the undoped lattice, on r²SCAN's structures (with rVV10 in a layered host), with no spin–orbit coupling. Our own script unfolds their bands onto the host's. The rise of the absorption edge, or of the Fermi level over the valence edge, missed our check: for 10 donors in oxides and GaN, HSE06's was always above the measured one, by a median of 0.24 eV, or 82%, and the meta-GGAs' by 0.23 to 0.29 eV. It had the right order in 39 of the 41 pairs of one lab's samples that differ by over 0.05 eV. Between two shapes of cell, for 120 donors and acceptors in r²SCAN, the dopant's effect on the Fermi level differed by a median of 0.006 eV (2% of its depth), and for one in ten by over 0.04 eV (9%). Its effect on the mass differed by under 4% of the mass for nine in ten."], "members": [{"member": "1.56% of the In sites (4.8×10²⁰ cm⁻³)", "note": "It takes the site In 8b, beside 6 O. Another site or form lies close, and the other methods might prefer it.", "r²SCAN": 0.845, "TASK": 0.759, "LAK": 0.814}, {"member": "3.12% of the In sites (9.5×10²⁰ cm⁻³)", "note": "It takes the site In 8b, beside 6 O. Another site or form lies close, and the other methods might prefer it.", "HSE06": 1.216, "r²SCAN": 1.201, "TASK": 1.103, "LAK": 1.164}, {"member": "6.25% of the In sites (1.9×10²¹ cm⁻³)", "note": "It takes the site In 8b, beside 6 O. Another site or form lies close, and the other methods might prefer it.", "HSE06": 1.748, "r²SCAN": 1.676, "TASK": 1.579, "LAK": 1.638}], "agreement": {"margin": 0.03, "all methods": {"on_each_member's_sign": {"agree": 3, "disagree": 0}, "on_each_pair's_order": {"agree": 3, "disagree": 0}}, "TASK against r²SCAN": {"on_each_member's_sign": {"agree": 3, "disagree": 0}, "on_each_pair's_order": {"agree": 3, "disagree": 0}, "mean_difference": -0.0937, "mean_absolute_difference_as_percent_of_the_mean_size": 7.5, "mean_absolute_difference_in_changes_between_members_as_percent_of_their_mean_size": 1.4}, "LAK against r²SCAN": {"on_each_member's_sign": {"agree": 3, "disagree": 0}, "on_each_pair's_order": {"agree": 3, "disagree": 0}, "mean_difference": -0.0353, "mean_absolute_difference_as_percent_of_the_mean_size": 2.8, "mean_absolute_difference_in_changes_between_members_as_percent_of_their_mean_size": 0.8}, "HSE06 against r²SCAN": {"on_each_member's_sign": {"agree": 2, "disagree": 0}, "on_each_pair's_order": {"agree": 1, "disagree": 0}, "mean_difference": 0.0435, "mean_absolute_difference_as_percent_of_the_mean_size": 3.0, "mean_absolute_difference_in_changes_between_members_as_percent_of_their_mean_size": 12.0}}}, {"quantity": "the electrons' optical mass, in free electron masses", "methods_and_checks": ["Plane-wave PAW calculations in VASP 6.6.1 (our patched build) of ordered supercells with the undoped lattice, on r²SCAN's structures (with rVV10 in a layered host), with no spin–orbit coupling. Our own script unfolds their bands onto the host's. The masses missed our check against measured plasma energies: for 10 pairs of host and dopant, HSE06's median error was 32%, and the meta-GGAs' 19 to 34%. In HSE06, Mo in In₂O₃ got no mass, and counts as a miss. P in Ge was within 1%, Sn in In₂O₃ about 10% too light, C in GaAs 45% too heavy, and Nb in SrTiO₃ 65% too light. Two labs' masses for Al in ZnO themselves differ by a factor of 1.8. Between two shapes of cell, for 120 donors and acceptors in r²SCAN, the dopant's effect on the Fermi level differed by a median of 0.006 eV (2% of its depth), and for one in ten by over 0.04 eV (9%). Its effect on the mass differed by under 4% of the mass for nine in ten."], "members": [{"member": "1.56% of the In sites (4.8×10²⁰ cm⁻³)", "note": "It takes the site In 8b, beside 6 O. Another site or form lies close, and the other methods might prefer it.", "r²SCAN": 0.33, "TASK": 0.346, "LAK": 0.335}, {"member": "3.12% of the In sites (9.5×10²⁰ cm⁻³)", "note": "It takes the site In 8b, beside 6 O. Another site or form lies close, and the other methods might prefer it.", "HSE06": 0.375, "r²SCAN": 0.397, "TASK": 0.404, "LAK": 0.4}, {"member": "6.25% of the In sites (1.9×10²¹ cm⁻³)", "note": "It takes the site In 8b, beside 6 O. Another site or form lies close, and the other methods might prefer it.", "HSE06": 0.441, "r²SCAN": 0.478, "TASK": 0.474, "LAK": 0.477}], "agreement": {"margin": 0.04, "all methods": {"on_each_member's_sign": {"agree": 3, "disagree": 0}, "on_each_pair's_order": {"agree": 3, "disagree": 0}}, "TASK against r²SCAN": {"on_each_member's_sign": {"agree": 3, "disagree": 0}, "on_each_pair's_order": {"agree": 3, "disagree": 0}, "mean_difference": 0.00633, "mean_absolute_difference_as_percent_of_the_mean_size": 2.2, "mean_absolute_difference_in_changes_between_members_as_percent_of_their_mean_size": 13.5}, "LAK against r²SCAN": {"on_each_member's_sign": {"agree": 3, "disagree": 0}, "on_each_pair's_order": {"agree": 3, "disagree": 0}, "mean_difference": 0.00233, "mean_absolute_difference_as_percent_of_the_mean_size": 0.7, "mean_absolute_difference_in_changes_between_members_as_percent_of_their_mean_size": 4.1}, "HSE06 against r²SCAN": {"on_each_member's_sign": {"agree": 2, "disagree": 0}, "on_each_pair's_order": {"agree": 1, "disagree": 0}, "mean_difference": -0.0295, "mean_absolute_difference_as_percent_of_the_mean_size": 6.7, "mean_absolute_difference_in_changes_between_members_as_percent_of_their_mean_size": 18.5}}}, {"quantity": "the electrons' optical mass over that of the undoped host's rigid bands with as many, less one, in %", "methods_and_checks": ["Plane-wave PAW calculations in VASP 6.6.1 (our patched build) of ordered supercells with the undoped lattice, on r²SCAN's structures (with rVV10 in a layered host), with no spin–orbit coupling. Our own script unfolds their bands onto the host's. Between two shapes of cell, for 120 donors and acceptors in r²SCAN, the dopant's effect on the Fermi level differed by a median of 0.006 eV (2% of its depth), and for one in ten by over 0.04 eV (9%). Its effect on the mass differed by under 4% of the mass for nine in ten."], "members": [{"member": "1.56% of the In sites (4.8×10²⁰ cm⁻³)", "note": "It takes the site In 8b, beside 6 O. Another site or form lies close, and the other methods might prefer it.", "r²SCAN": 0.0, "TASK": 0.0, "LAK": 0.0}, {"member": "3.12% of the In sites (9.5×10²⁰ cm⁻³)", "note": "It takes the site In 8b, beside 6 O. Another site or form lies close, and the other methods might prefer it.", "HSE06": 0.0, "r²SCAN": 2.0, "TASK": 2.0, "LAK": 2.0}, {"member": "6.25% of the In sites (1.9×10²¹ cm⁻³)", "note": "It takes the site In 8b, beside 6 O. Another site or form lies close, and the other methods might prefer it.", "HSE06": 0.0, "r²SCAN": 3.0, "TASK": 3.0, "LAK": 3.0}], "agreement": {"margin": 8.0, "all methods": {"on_each_member's_sign": {"agree": 0, "disagree": 0, "too_close_to_tell": 3}, "on_each_pair's_order": {"agree": 0, "disagree": 0, "too_close_to_tell": 3}}, "TASK against r²SCAN": {"on_each_member's_sign": {"agree": 0, "disagree": 0, "too_close_to_tell": 3}, "on_each_pair's_order": {"agree": 0, "disagree": 0, "too_close_to_tell": 3}, "mean_difference": 0.0, "mean_absolute_difference_as_percent_of_the_mean_size": null, "mean_absolute_difference_in_changes_between_members_as_percent_of_their_mean_size": null}, "LAK against r²SCAN": {"on_each_member's_sign": {"agree": 0, "disagree": 0, "too_close_to_tell": 3}, "on_each_pair's_order": {"agree": 0, "disagree": 0, "too_close_to_tell": 3}, "mean_difference": 0.0, "mean_absolute_difference_as_percent_of_the_mean_size": null, "mean_absolute_difference_in_changes_between_members_as_percent_of_their_mean_size": null}, "HSE06 against r²SCAN": {"on_each_member's_sign": {"agree": 0, "disagree": 0, "too_close_to_tell": 2}, "on_each_pair's_order": {"agree": 0, "disagree": 0, "too_close_to_tell": 1}, "mean_difference": -2.5, "mean_absolute_difference_as_percent_of_the_mean_size": null, "mean_absolute_difference_in_changes_between_members_as_percent_of_their_mean_size": null}}}, {"quantity": "the rise of the vertical absorption edge with electrons, at the undoped lattice, in eV", "methods_and_checks": ["Plane-wave PAW calculations in VASP 6.6.1 (our patched build) of ordered supercells with the undoped lattice, on r²SCAN's structures (with rVV10 in a layered host), with no spin–orbit coupling. Our own script unfolds their bands onto the host's. None of these functionals has the carriers' dynamical screening, which narrows a real doped crystal's gap, and only the hybrid has part of their exchange. The rise of the absorption edge, or of the Fermi level over the valence edge, missed our check: for 10 donors in oxides and GaN, HSE06's was always above the measured one, by a median of 0.24 eV, or 82%, and the meta-GGAs' by 0.23 to 0.29 eV. It had the right order in 39 of the 41 pairs of one lab's samples that differ by over 0.05 eV."], "members": [{"member": "1.56% of the In sites (4.8×10²⁰ cm⁻³)", "note": "It takes the site In 8b, beside 6 O. Another site or form lies close, and the other methods might prefer it.", "r²SCAN": 0.804, "TASK": 0.701, "LAK": 0.769}, {"member": "3.12% of the In sites (9.5×10²⁰ cm⁻³)", "note": "It takes the site In 8b, beside 6 O. Another site or form lies close, and the other methods might prefer it.", "HSE06": 1.042, "r²SCAN": 1.12, "TASK": 0.99, "LAK": 1.088}, {"member": "6.25% of the In sites (1.9×10²¹ cm⁻³)", "note": "It takes the site In 8b, beside 6 O. Another site or form lies close, and the other methods might prefer it.", "HSE06": 1.475, "r²SCAN": 1.572, "TASK": 1.421, "LAK": 1.527}], "agreement": {"margin": 0.03, "all methods": {"on_each_member's_sign": {"agree": 3, "disagree": 0}, "on_each_pair's_order": {"agree": 3, "disagree": 0}}, "TASK against r²SCAN": {"on_each_member's_sign": {"agree": 3, "disagree": 0}, "on_each_pair's_order": {"agree": 3, "disagree": 0}, "mean_difference": -0.128, "mean_absolute_difference_as_percent_of_the_mean_size": 11.0, "mean_absolute_difference_in_changes_between_members_as_percent_of_their_mean_size": 6.2}, "LAK against r²SCAN": {"on_each_member's_sign": {"agree": 3, "disagree": 0}, "on_each_pair's_order": {"agree": 3, "disagree": 0}, "mean_difference": -0.0373, "mean_absolute_difference_as_percent_of_the_mean_size": 3.2, "mean_absolute_difference_in_changes_between_members_as_percent_of_their_mean_size": 1.7}, "HSE06 against r²SCAN": {"on_each_member's_sign": {"agree": 2, "disagree": 0}, "on_each_pair's_order": {"agree": 1, "disagree": 0}, "mean_difference": -0.0875, "mean_absolute_difference_as_percent_of_the_mean_size": 6.5, "mean_absolute_difference_in_changes_between_members_as_percent_of_their_mean_size": 4.2}}}, {"quantity": "the lattice's mean linear strain over the dopants' density, in Å³", "methods_and_checks": ["r²SCAN in VASP 6.6.1 (our patched build): the stress of an ordered supercell, relaxed at the undoped lattice, over the host's stiffness. Against measured lattices, for 17 dopants in Si, Ge, diamond, GaAs, GaSb and two oxides, the median error in the strain over the dopants' density was 0.25 Å³, or 9%, with every sign right, which passed our check. In those oxides, Nb's in SrTiO₃ was 1% too large, and Sn's in In₂O₃ 37% too small. It has no layered host."], "members": [{"member": "1.56% of the In sites (4.8×10²⁰ cm⁻³)", "note": "It takes the site In 8b, beside 6 O. Another site or form lies close, and the other methods might prefer it.", "r²SCAN": -3.65}, {"member": "3.12% of the In sites (9.5×10²⁰ cm⁻³)", "note": "It takes the site In 8b, beside 6 O. Another site or form lies close, and the other methods might prefer it.", "r²SCAN": -3.72}, {"member": "6.25% of the In sites (1.9×10²¹ cm⁻³)", "note": "It takes the site In 8b, beside 6 O. Another site or form lies close, and the other methods might prefer it.", "r²SCAN": -3.69}]}]}